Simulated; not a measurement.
{"formula": "ZnAl2S4", "space_group": "Fd-3m", "property": "point defect", "of": {"defect": "Zn on Al's site"}, "method": {"name": "r²SCAN supercell at one k-point, searched from several starting structures in PBEsol, corrected for its size, and set against HSE06's band edges", "program": "VASP 6.6.1, with our DFT code for the band edges and the permittivity, and pydefect 0.10.1 for the correction", "known_error": "This sort of defect wasn't checked systematically, but donors' levels deeper than 0.1 eV were 0.4 eV from measured ones on average, and anion vacancies' 0.6 eV, and localised holes were up to 0.8 eV too deep; formation energies were 0.5 eV off for Schottky and Frenkel pairs, nearly all in halides, and a like calculation of neutral oxygen vacancies was 0.8 eV off."}, "notes": ["Charges from +1 to −1 were calculated, in a supercell of 56 atoms whose images lie 10.0 Å apart. There, at one mean-value k-point, away from Γ, VASP relaxed seven defect structures with PBEsol, and then, with r²SCAN, the best at each charge that the defect held. A relaxation stops, often at its first step in the second functional, once it is predicted to gain under 4 meV more in the first or 8 meV in the second, and that gain is counted. One that runs out of steps may have up to 50 meV left. The size correction (after Kumagai and Oba) uses a static permittivity of 10.6.", "The remaining notes are on the crystal's structure and ground state.", "The gap in r²SCAN is typically 20 to 30% too narrow, by our tests."], "caution": "Some of these results are doubtful; see the notes after them.", "values": {"host_band_gap_eV": 3.43, "stable_charges": [0, -1], "further_charges_may_be_stable": true, "transition_levels": [{"charges": "0/-1", "above_valence_band_eV": 0.76, "below_conduction_band_eV": 2.68, "kind": "hole localised at the defect"}], "formation_energy_with_fermi_level_at_valence_band_top_eV": {"0": 1.69, "-1": 2.44}, "formation_energy_with_fermi_level_in_mid_gap_eV": 0.73, "growth_for_these_energies": {"favours_the_defect": "most", "chemical_potentials_from_elements_at_0_K_eV": {"Zn": -1.96, "Al": -3.23}, "in_equilibrium_with": ["elemental S", "solid ZnS from the Materials Project"]}, "opposite_growth": {"chemical_potentials_from_elements_at_0_K_eV": {"Zn": -0.13, "Al": 0.0}, "in_equilibrium_with": ["elemental Al", "solid Al₂S₃ from the Materials Project"], "adds_to_formation_energy_eV": 1.4}, "unpaired_electrons": {"0": 1, "-1": 0}}, "structure": {"origin_choice": 2, "cell": {"a": 10.017}, "sites": [["Zn", "8a", 0.125, 0.125, 0.125], ["Al", "16d", 0.5, 0.5, 0.5], ["S", "32e", 0.2593, 0.2593, 0.2593]], "relaxed_in": "r²SCAN", "starting_structure": "a measured one from the Crystallography Open Database"}, "ground_state": {"method": "r²SCAN", "program": "our DFT code", "energy_above_hull_meV_per_atom": 0, "magnetic_order": "none"}, "notes_on_the_results": {"notes": ["Aligned by the mean electrostatic potential, HSE06's valence-band top lies 0.43 eV below r²SCAN's, and its conduction-band bottom 0.08 eV above r²SCAN's, whose gap is 2.92 eV with the supercell's settings. Unless it is said below, a deep level stays put while those edges move, so its depth changes by that edge's shift.", "At the level (0/−1) the hole is localised on a single S (one with 2 Al and 2 Zn neighbours). Its energy is taken from the orbital that it empties, in the distorted cell with that orbital filled, since r²SCAN would spread it out, and moves with the valence-band top from r²SCAN to HSE06. In our tests holes that spread this far over their neighbours came out 0.2 to 0.3 eV too deep in a cell of the usual size. It isn't known whether the defect can turn positive, since no starting structure put a second hole into the first one's distortion.", "At a charge of −1, it has 6 S at 2.49 Å, where Al had 6 S at 2.41 Å. At a charge of 0 the defect has the localised hole. 30% of its orbital is on one S, with 11% on another S and 8% on one Zn, up to 5.0 Å away. The first S's 2 bonds to Zn, of 2.29 to 2.49 Å, lengthen by between 0.03 and 0.12 Å, and its 2 bonds to Al, of 2.38 Å, lengthen by 0.04 Å.", "The following capture's numbers are only for information, and aren't settled, since the carrier is loosely trapped, and in GaN such a one's emission came out 0.8 eV too low. At a charge of 0 the defect can capture an electron from the conduction-band bottom, which frees 2.68 eV. The atoms then move, by 1.3 amu^½ Å in mass-weighted distance, and give 0.24 eV to phonons, so the emission peaks at 2.44 eV. Of that relaxation, 0.13 eV is the correction for the cell's size, mostly for the ions' polarisation beyond it. The motion and its forces are only those within the cell. By the forces that set off that motion, the phonons' mean energy is 38 meV, and so the Huang–Rhys factor is 6.3. That makes the band 0.22 eV wide at half its height in the cold, and 0.28 eV at 300 K. The two states' parabolas cross 6.2 eV up, which is the classical barrier to capture without light. Any error in HSE06's gap passes into these energies.", "With the Fermi level less than 0.99 eV below the conduction-band bottom its energy is below zero, so it would form until it had pushed the Fermi level back.", "Only the nearest neighbours are listed, so longer bonds may be left out. HSE06 often makes so wide a gap too narrow, by a few tenths of an eV or, in the widest, by over 2 eV, so levels may lie further from one edge or both than is given, and one just inside the true gap may be missed. The edges' error also passes into the formation energies of charged states, and of those with a shallow or localised carrier."]}, "run_times": {"this_property": ["Our DFT code, r²SCAN single point (14 atoms, 4×4×4 k-mesh): 5 s on 4 vCPUs (Intel Xeon).", "Our DFT code, HSE06 single point with band energies (14 atoms, 4×4×4 k-mesh, bands at 1 k-point): 45 s on 16 vCPUs (Intel Xeon).", "Our DFT code, r²SCAN single point with band energies (14 atoms, 4×4×4 k-mesh, bands at 4 k-points): 5 s on 4 vCPUs (Intel Xeon).", "Our DFT code, r²SCAN DFPT Γ-point phonons, permittivity and Born charges with their ground state (14 atoms, 4×4×4 k-mesh, further k-points of its own for the field's response): 23 s on 16 vCPUs (Intel Xeon).", "pydefect, finite-size charge corrections, 13 runs: 2 to 4 s each on 4 vCPUs, summing to 36 s.", "Its runs, timed or not, include those on the perfect crystal, and any on an element, but not those behind its hull of competing phases."]}}